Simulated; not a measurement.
{"material": "amorphous Sb₂₇Ge₂₁As₁₄S₃₈", "family": "infrared chalcogenide glasses", "design": {"base": "S", "second": "As", "second_percent": 14, "third": "Sb", "third_percent": 27, "fourth": "Ge", "fourth_percent": 21}, "nominal_atomic_percent": {"As": 14.0, "Ge": 21.0, "S": 38.0, "Sb": 27.0}, "method": "One cell of this glass, which learned potentials quenched from the melt and DFT then relaxed. One cell's values scatter about the glass's. The melts were cooled under a load, which was chosen to bring six trial glasses near their measured densities. So fast a quench leaves more disorder than a real glass has, and the composition may really crystallise or unmix. VASP then calculated the cells in r²SCAN+rVV10 at one k-point, without spin. A cell counts as relaxed if no force is over 0.15 eV/Å. A learned potential proposes how the ions follow a strain or a field, and directions in which it slides are pinned. That can leave one cell's modulus a fifth too high. The moduli are Voigt's averages, an upper bound. Neighbours are counted within 0.4 Å of the sum of their covalent radii but not across four-membered rings, and their means are over the atoms. The mean bond length averages each kind of bond's median. The formation energy is from the elements' crystals and molecules, whose runs had their own cutoff and k-meshes, with no correction. The electrons' responses are plain r²SCAN's. The spectrum is of independent electrons on a finer mesh, with the empty bands raised by HSE06's shift. Tauc's line is fitted where α is 100,000 to 400,000 per cm. The index is at 1550 nm, from that spectrum alone. The index leaves out the defects' absorption, below the Tauc gap or under 0.25 eV in r²SCAN. A nearly gapless cell's index can be a fifth from the others'.", "check_against_measurements": {"summary": "Against measurements on chalcogenide films and glasses, this method's mean error, and its root-mean-square error in a change, were: density 3% low and 4% (32 cases, and 1 with no value); Young's modulus 14% low and 20% (32 cases); index 7% high and 11% (18 cases); dielectric constant κ 4% high and 24% (8 cases, and 2 with no value); Tauc gap 22% low and 29% (27 cases). Over amorphous materials of all sorts, they were 1% high and 2% for 50 bond lengths, and 1% high and 13% for 53 coordination numbers. Between like materials the Tauc gap did no better than predicting no change. There were too few cases to judge dielectric constant κ. No formation energy or thermal conductivity was compared.", "properties": {"density": {"bar": "met", "least_change_taken_as_resolved": "10%"}, "Young's modulus": {"bar": "missed, with an error in a change of 20%, against a bar of 13% and 44% for predicting no change", "least_change_taken_as_resolved": "22%"}, "refractive index": {"bar": "missed, with an error in a change of 11%, against a bar of 3.5% and 22% for predicting no change", "least_change_taken_as_resolved": "13%"}, "mean bond length": {"bar": "missed, with an error in a change of 2.7% among films, against a bar of 2% and 22% for predicting no change", "least_change_taken_as_resolved": "4%"}, "mean coordination number": {"bar": "missed, with an error in a change of 13% (15% among films), against a bar of 10% and 69% for predicting no change", "least_change_taken_as_resolved": "17%"}}, "failed": {"Tauc gap, between like materials": "an error in a change of 29%, against a bar of 9% and 24% for predicting no change"}}, "atoms_in_the_cell": {"As": 14, "Ge": 20, "S": 37, "Sb": 26}, "density_g_per_cm3": 4.393, "youngs_modulus_gpa": 30.738, "mean_coordination": 2.928, "mean_bond_length_angstrom": 2.505, "formation_energy_ev_per_atom": -0.084, "static_dielectric_constant": 24.194, "refractive_index": 3.739, "tauc_gap_ev": 0.693, "bulk_modulus_gpa": 22.615, "shear_modulus_gpa": 12.069, "electronic_dielectric_constant": 12.459, "hse06_gap_between_levels_at_gamma_ev": 0.662, "failures": [], "structure_from_the_learned_potential": {"cubic_cell_side_angstrom": 13.763, "positions_angstrom": {"As": [[5.044, 8.715, 13.137], [6.811, 7.429, 10.01], [7.047, 9.632, 0.473], [11.521, 11.932, 9.162], [13.084, 13.53, 10.235], [7.393, 5.914, 11.841], [7.754, 0.798, 3.612], [6.839, 12.284, 3.731], [6.079, 9.489, 11.01], [0.761, 11.955, 11.47], [13.435, 5.311, 1.119], [9.194, 5.974, 8.144], [7.887, 7.536, 1.315], [9.073, 7.325, 12.866]], "Ge": [[5.191, 8.458, 5.508], [5.749, 3.694, 4.583], [11.844, 3.564, 12.61], [13.52, 1.99, 7.844], [5.926, 11.657, 1.42], [1.457, 13.657, 1.73], [8.337, 9.652, 12.125], [9.869, 8.404, 2.466], [7.767, 5.919, 4.561], [13.197, 9.495, 1.723], [6.135, 0.849, 12.708], [5.011, 3.014, 7.908], [0.462, 7.261, 2.438], [5.813, 12.794, 9.56], [0.258, 3.294, 2.357], [3.291, 9.146, 2.461], [1.6, 8.262, 5.444], [4.799, 13.487, 7.399], [11.738, 13.671, 12.263], [5.636, 1.861, 2.97]], "S": [[7.77, 3.892, 5.541], [7.723, 11.632, 9.276], [3.985, 0.458, 3.424], [11.237, 5.173, 11.129], [3.444, 7.141, 5.932], [2.715, 7.044, 2.064], [9.981, 3.096, 2.53], [0.596, 0.205, 3.94], [10.479, 1.739, 12.04], [2.315, 3.651, 3.198], [0.63, 9.22, 13.513], [11.258, 13.586, 2.521], [5.94, 5.524, 3.269], [6.499, 0.99, 10.521], [0.181, 6.756, 4.623], [7.108, 12.769, 13.523], [6.39, 4.577, 8.599], [4.225, 4.587, 11.367], [0.117, 3.188, 5.825], [11.315, 2.474, 8.225], [1.929, 9.999, 4.057], [2.755, 0.408, 7.993], [12.745, 5.982, 7.603], [9.989, 10.519, 3.219], [2.766, 8.501, 10.555], [7.06, 7.431, 6.118], [4.063, 1.24, 13.4], [0.626, 1.802, 0.72], [6.264, 1.39, 6.995], [7.221, 2.667, 13.494], [10.575, 9.005, 6.786], [4.034, 3.977, 6.079], [5.259, 10.224, 6.824], [11.378, 8.397, 0.812], [5.381, 9.106, 3.368], [0.586, 9.237, 7.176], [4.19, 12.133, 11.012]], "Sb": [[10.716, 5.043, 1.152], [11.264, 7.55, 8.761], [4.51, 12.001, 5.167], [10.979, 4.463, 6.773], [12.523, 9.96, 5.632], [3.301, 2.303, 9.814], [9.332, 13.504, 8.799], [12.502, 12.633, 6.79], [12.442, 1.894, 4.083], [5.017, 3.258, 0.765], [3.491, 10.793, 0.312], [12.85, 9.877, 11.652], [12.717, 12.565, 0.84], [9.831, 13.282, 5.913], [1.129, 4.157, 9.023], [8.591, 10.699, 5.246], [4.579, 6.1, 9.389], [10.369, 6.314, 3.967], [9.291, 1.007, 1.344], [2.335, 1.936, 5.001], [10.551, 11.293, 12.874], [2.07, 5.142, 12.738], [0.579, 2.943, 11.599], [0.902, 6.803, 10.666], [2.479, 10.919, 9.636], [9.063, 4.369, 10.28]]}}, "structure_relaxed_by_dft": {"cubic_cell_side_angstrom": 13.734, "positions_angstrom": {"As": [[5.027, 8.706, 13.126], [6.798, 7.401, 10.031], [7.066, 9.695, 0.384], [11.54, 11.812, 9.08], [13.086, 13.439, 10.133], [7.317, 5.956, 11.949], [7.692, 0.803, 3.589], [6.836, 12.268, 3.676], [5.949, 9.45, 10.954], [0.779, 11.87, 11.396], [13.424, 5.324, 1.062], [9.077, 6.001, 8.285], [7.889, 7.663, 1.364], [9.052, 7.39, 12.882]], "Ge": [[5.23, 8.412, 5.481], [5.763, 3.707, 4.573], [11.879, 3.552, 12.661], [13.381, 2.037, 7.689], [5.892, 11.656, 1.385], [1.465, 13.568, 1.798], [8.33, 9.695, 11.913], [9.901, 8.466, 2.538], [7.82, 5.894, 4.517], [13.31, 9.496, 1.884], [6.08, 0.841, 12.679], [5.033, 2.899, 7.885], [0.57, 7.197, 2.439], [5.818, 12.73, 9.518], [0.293, 3.283, 2.256], [3.324, 9.11, 2.484], [1.636, 8.182, 5.491], [4.813, 13.399, 7.365], [11.727, 13.584, 12.173], [5.557, 1.856, 3.013]], "S": [[7.761, 3.885, 5.569], [7.707, 11.567, 9.085], [3.88, 0.557, 3.686], [11.245, 5.281, 11.221], [3.508, 7.067, 5.941], [2.819, 6.994, 2.057], [9.863, 3.203, 2.481], [0.481, 0.246, 3.93], [10.46, 1.714, 12.085], [2.25, 3.741, 3.281], [0.74, 9.193, 13.533], [11.236, 13.647, 2.304], [5.998, 5.509, 3.225], [6.491, 0.962, 10.491], [0.277, 6.646, 4.631], [7.109, 12.766, 13.503], [6.414, 4.453, 8.625], [4.175, 4.482, 11.248], [13.507, 3.347, 5.723], [11.254, 2.527, 8.423], [1.981, 9.934, 4.121], [2.746, 0.37, 7.833], [12.597, 5.997, 7.533], [10.112, 10.554, 3.379], [2.789, 8.47, 10.505], [7.144, 7.445, 6.067], [3.986, 1.104, 13.367], [0.935, 1.814, 0.688], [6.315, 1.309, 6.938], [7.023, 2.73, 13.468], [10.467, 9.037, 6.893], [4.042, 3.914, 6.076], [5.267, 10.177, 6.803], [11.465, 8.398, 0.943], [5.425, 9.078, 3.342], [0.563, 9.13, 7.222], [4.151, 12.073, 10.918]], "Sb": [[10.712, 5.195, 1.184], [11.199, 7.516, 8.83], [4.522, 11.965, 5.126], [10.803, 4.415, 6.867], [12.436, 9.772, 5.619], [3.241, 2.226, 9.733], [9.377, 13.44, 8.825], [12.5, 12.494, 6.664], [12.296, 1.937, 3.897], [4.773, 3.168, 0.792], [3.412, 10.758, 0.345], [12.867, 9.788, 11.694], [12.762, 12.552, 0.715], [9.849, 13.332, 5.928], [1.136, 4.126, 8.899], [8.564, 10.762, 5.301], [4.623, 6.028, 9.309], [10.414, 6.332, 4.002], [9.222, 1.127, 1.239], [2.158, 2.042, 5.09], [10.565, 11.221, 12.926], [2.058, 5.146, 12.577], [0.542, 2.932, 11.471], [0.902, 6.803, 10.482], [2.475, 10.833, 9.514], [9.06, 4.442, 10.439]]}}, "run_times": ["melt and quench on a learned NEP in LAMMPS, and an anneal on PET-MAD-S 1.6, 6 runs (97 to 103 atoms): 849 to 1,610 s each on 4 vCPUs (AMD EPYC, Intel Xeon).", "r²SCAN+rVV10 relaxation in VASP, 6 runs (97 to 103 atoms): 296 to 888 s each on 16 vCPUs (AMD EPYC, Intel Xeon).", "r²SCAN response to a field in VASP, 4 runs (97 to 103 atoms): 1,372 to 4,107 s each on 16 vCPUs (AMD EPYC).", "r²SCAN+rVV10 force constants in VASP, 4 runs (97 to 103 atoms): 427 to 775 s each on 16 vCPUs (AMD EPYC).", "r²SCAN+rVV10 elastic constants in VASP, 6 runs (97 to 103 atoms): 625 to 1,310 s each on 16 vCPUs (AMD EPYC, Intel Xeon).", "HSE06 levels in VASP, 4 runs (97 to 103 atoms): 168 to 222 s each on 16 vCPUs (AMD EPYC, Intel Xeon).", "r²SCAN optical spectrum in VASP, 4 runs (97 to 103 atoms): 378 to 825 s each on 16 vCPUs (AMD EPYC, Intel Xeon)."]}